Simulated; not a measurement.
{"formula": "ZrAgAu2", "space_group": "Pmmn", "property": "electric field gradients and quadrupole couplings", "method": {"name": "r²SCAN", "program": "dft", "known_error": "These runs use's own PAW data, which differ from the ground state's."}, "notes": ["The gradients are for atoms at rest. Vzz is the tensor's principal value of largest size. A coupling is the size of eQVzz/h, for the isotope's tabulated quadrupole moment Q (Stone, IAEA, INDC(NDS)-0833, 2021).", "Spin–orbit coupling is left out, which can move the gradients at and beside Au. In our tests it moved some heavy elements' by next to nothing, and Bi's in Bi₂Se₃ by over half."], "caution": "Some of these results are doubtful; see the notes after them.", "values": {"sites": {"Zr": {"Vzz_1e21_V_per_m2": 1.79, "asymmetry": 0.32, "isotope": "91Zr", "quadrupole_coupling_size_MHz": 7.62, "highest_NQR_line_MHz": 2.24}, "Ag": {"Vzz_1e21_V_per_m2": 2.41, "asymmetry": 0.39}, "Au": {"Vzz_1e21_V_per_m2": 7.0, "asymmetry": 0.3, "Vzz_axis": "at 39° to its shortest bond (to Ag)", "isotope": "197Au", "quadrupole_coupling_size_MHz": 92.5, "highest_NQR_line_MHz": 47.0}}}, "structure": {"origin_choice": 2, "cell": {"a": 4.808, "b": 6.3, "c": 4.829}, "sites": [["Zr", "2a", 0.25, 0.25, 0.182], ["Ag", "2b", 0.25, 0.75, 0.1877], ["Au", "4e", 0.25, 0.5049, 0.6856]], "relaxed_in": "r²SCAN", "starting_structure": "a calculated one from the Alexandria database"}, "ground_state": {"method": "r²SCAN", "program": "dft", "energy_above_hull_meV_per_atom": 37, "magnetic_order": "none"}, "notes_on_the_results": {"notes": ["By Löwdin's projections in the DFT code, Au's d orbitals hold 9.61 electrons, and dxy + dx²−y² − (dxz + dyz)/2 − dz² is −0.03, with z along the axis of Vzz. These counts move charge from anions to cations, so they compare only between sites with like neighbours, and to about 0.03 electron. A positive imbalance makes Vzz more positive, but uneven p orbitals, which aren't counted, often outweigh it.", "The gradient at Au is less sure than the known error says. Those of linear gold(I) were 11 to 38% too small, and those of square-planar gold(III) up to 1.9 mm/s off, most of all where the measured one is near zero.", "At Zr and Ag, a coarser mesh of k-points may change the gradient by up to a quarter, or by 0.04 × 10²¹ V/m² where it is small."]}, "run_times": {"this_property": ["r²SCAN single point with electric field gradients (8 atoms, 2,592 k-points): 86 s on 4 vCPUs (Intel Xeon).", "r²SCAN single point with electric field gradients on a coarser k-mesh as a check (8 atoms, 1,260 k-points): 88 s on 4 vCPUs (Intel Xeon).", "r²SCAN single point (8 atoms, 560 k-points): 40 s on 4 vCPUs (AMD EPYC).", "Together these used 14 vCPU-minutes."]}}